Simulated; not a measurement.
{"formula": "Am2(CN2)Cl2", "space_group": "C2/m", "property": "magnetic ground state among collinear orders", "method": {"name": "r²SCAN", "program": "dft", "known_error": "On compounds of Ce, Yb and the actinides in our tests, it told rightly whether a magnet has a net moment or is an antiferromagnet in 29 of 41, and gave moments to 30 of 43 that have no magnetic order."}, "notes": ["The moments are spins alone, and a site's is that within a sphere whose radius is about 0.4 of its atom's shortest bond.", "The values with spin–orbit coupling rest on a further run, with no atom moved and the spins started along c. All the others leave it out.", "Nearly all the compounds of Am from which the hull is built are copies of like elements' compounds, so a missing competing phase is likelier than usual.", "A partly filled 5f shell has several states in r²SCAN, and a calculation can end in one that is up to 0.1 eV per atom above the lowest, with another gap and another ranking of the magnetic orders. In our tests against measurement, r²SCAN bound trivalent americium too weakly, by about 0.8 eV for each Am atom, and tetravalent by 0.4. So it can make americium divalent where it really isn't.", "The moments on americium are the spins alone, without the orbital moment. In trivalent americium, the usual kind, the orbital moment cancels the spin, so americium may really have no moment.", "r²SCAN puts the filled 5f levels of americium too high and the empty ones too low, so the real gap may be much wider than r²SCAN's, as it was by 1.5 to 2 eV in our tests of three dioxides.", "The ground state's two gaps alone don't show whether spin–orbit coupling has inverted the bands.", "With spin–orbit coupling a gap in r²SCAN is usually too narrow, unless the bands are inverted, so it needn't be nearer the real one than the gap without."], "caution": "Some of these results are doubtful; see the notes after them.", "values": {"magnetic_order": "ferromagnetic", "kind_of_order_is_decided_in_this_method": false, "net_moment_μB_per_formula_unit": 14.0, "magnetisation_T": 1.14, "site_moments_μB": {"Am": 6.29}, "with_spin_orbit": {"sizes_of_spin_moments_μB": {"Am": 6.11}, "net_spin_moment_μB_per_formula_unit": 13.73}, "without_it_on_the_same_k_points": {"sizes_of_spin_moments_μB": {"Am": 6.29}, "net_spin_moment_μB_per_formula_unit": 14.0}, "list_of_orders": [{"order": "parallel spins", "energy_meV_per_magnetic_atom": 0}, {"order": "spins opposed in none of the Am–Am pairs at 3.97 Å, all at 4.76 Å and all at 4.79 Å", "energy_meV_per_magnetic_atom": 0.3}, {"order": "spins opposed in all of the Am–Am pairs at 3.97 Å, all at 4.76 Å and all at 4.79 Å", "energy_meV_per_magnetic_atom": 7.8}, {"order": "spins opposed in all of the Am–Am pairs at 3.97 Å, none at 4.76 Å and none at 4.79 Å", "energy_meV_per_magnetic_atom": 8.5}]}, "structure": {"cell": {"a": 9.704, "b": 4.153, "c": 7.167, "beta": 98.71}, "sites": [["Am", "4i", 0.3203, 0, 0.2312], ["C", "2a", 0, 0, 0], ["N", "4i", 0.1153, 0, 0.9479], ["Cl", "4i", 0.3725, 0, 0.6512]], "relaxed_in": "r²SCAN", "starting_structure": "a guess, made by putting other elements into another crystal's structure, with its cell estimated from like compounds, by learned potentials and a fit to DFT's volumes"}, "ground_state": {"method": "r²SCAN", "program": "dft", "energy_above_hull_meV_per_atom": 0}, "notes_on_the_results": {"notes": ["By their coarse meshes of k-points, the list's energies can be several meV off.", "The magnetic order is undecided, since the lowest states are too close to rank with confidence. One of them has opposed spins and no net moment, and the values are for another.", "This is the lowest state found from 13 collinear starts. The list's distances and energies, per Am, are from rougher runs with fewer k-points, on the structure relaxed from parallel spins. With the full k-points, and relaxed only where that promised a gain, the best other state lies 0.3 meV per Am higher. The gap depends on the order: in r²SCAN and on the same k-points, another state, with opposed spins and no net moment, has a gap that is 0.16 eV wider. The list leaves out further states, from +8.7 up."]}}